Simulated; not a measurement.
{"formula": "Co(H3PO4)2(H2PO4)2", "space_group": "P-1", "property": "relaxed structure and formation energy", "method": {"name": "r²SCAN+U+rVV10 (U = 2.3 eV on Co)", "program": "dft", "known_error": "On molecular and organic crystals with hydrogen in our tests, none with a Hubbard U, it put 14 formation energies 0.1 eV per atom below their measured enthalpies, and made volumes 5% too small, on average. Its competing phases and elements may have used any of our builds. Put on one zero, their energies agreed within 0.13 meV per atom in nine of ten, but about one magnetic run in fifty ended in another state."}, "notes": ["A learned potential took the relaxation's first steps, and DFT finished it. No distortion of lower symmetry was looked for, except any that an order of spins or orbitals brings, so the crystal may be unstable against one.", "The hull is built from a list of measured and predicted phases of these elements, in the same method. Most of those were relaxed by a learned potential and then loosely by DFT, which in a few left the potential's cell as it was.", "The energies of the metals with a U, and of O₂, F₂ and Cl₂, each have a shift that is fitted to measured formation enthalpies.", "The formation energy leaves out zero-point energy, which matters with so much hydrogen.", "A label such as H1 counts that element's sites, in the structure's order.", "The formation energy is relative to Co's fitted energy, H₂ molecules, black P (measured enthalpies usually start from red P or else from white P, which lies higher) and O₂'s fitted energy.", "Our list of phases has no other structure of this formula, so none was compared.", "In our tests on oxides, the gap in r²SCAN with a U missed measured ones by 0.5 eV on average, and was about as often too wide as too narrow.", "r²SCAN+U+rVV10 can choose the wrong magnetic order, or give one to a crystal that really has none."], "caution": "Some of these results are doubtful; see the notes after them.", "structure": {"cell": {"a": 5.249, "b": 7.114, "c": 7.97, "alpha": 100.24, "beta": 97.46, "gamma": 92.47}, "sites": [["Co", "1a", 0, 0, 0], ["H", "2i", 0.0135, 0.6343, 0.7596], ["H", "2i", 0.2288, 0.1338, 0.5762], ["H", "2i", 0.3473, 0.3206, 0.9622], ["H", "2i", 0.3659, 0.9095, 0.2643], ["H", "2i", 0.3999, 0.4199, 0.3597], ["P", "2i", 0.0494, 0.3262, 0.7506], ["P", "2i", 0.433, 0.828, 0.7705], ["O", "2i", 0.0965, 0.495, 0.2762], ["O", "2i", 0.106, 0.2333, 0.5667], ["O", "2i", 0.107, 0.8119, 0.1734], ["O", "2i", 0.1617, 0.8189, 0.8164], ["O", "2i", 0.3073, 0.3972, 0.8683], ["O", "2i", 0.3512, 0.1662, 0.0825], ["O", "2i", 0.4443, 0.6503, 0.6244], ["O", "2i", 0.467, 0.0108, 0.6875]], "relaxed_in": "r²SCAN+U+rVV10 (U = 2.3 eV on Co)", "before_relaxation": {"source": "a calculated one from the Materials Project", "space_group": "P-1", "cell": {"a": 5.344, "b": 7.221, "c": 8.462, "alpha": 99.73, "beta": 98.43, "gamma": 92.28}, "sites": [["Co", "1a", 0, 0, 0], ["H", "2i", 0.0193, 0.6274, 0.7673], ["H", "2i", 0.2276, 0.1317, 0.5958], ["H", "2i", 0.3376, 0.3056, 0.9644], ["H", "2i", 0.3683, 0.9171, 0.262], ["H", "2i", 0.3952, 0.4211, 0.3366], ["P", "2i", 0.0468, 0.3196, 0.7582], ["P", "2i", 0.4337, 0.826, 0.7789], ["O", "2i", 0.0928, 0.4991, 0.268], ["O", "2i", 0.1063, 0.2318, 0.5848], ["O", "2i", 0.1137, 0.8188, 0.1748], ["O", "2i", 0.1661, 0.8159, 0.8229], ["O", "2i", 0.3, 0.3855, 0.8755], ["O", "2i", 0.3473, 0.1618, 0.08], ["O", "2i", 0.4478, 0.6467, 0.6455], ["O", "2i", 0.4628, 0.0047, 0.6945]]}}, "values": {"formation_energy_eV_per_atom": -1.728, "energy_above_hull_meV_per_atom": 0, "band_gap_eV": 3.88, "gap_is_direct": false, "least_direct_gap_eV": 3.9, "density_g_per_cm3": 2.57, "volume_Å3_per_atom": 9.35, "magnetic_order": "ferromagnetic", "kind_of_order_is_decided_in_this_method": false, "net_moment_μB_per_formula_unit": 3.0, "dimensions_of_bonding": 1, "is_polar": false, "nearest_neighbours_Å": {"H–O": 0.98, "P–O": 1.51, "Co–O": 2.07}, "neighbours": {"Co": "6 O (2 at 2.07, 2 at 2.11 and 2 at 2.13 Å) [CoO₆ octahedron]", "H1": "1 O at 1.04 Å, facing 1 O at 1.46 Å (O–H···O 177°)", "H2 and H5": "1 O at 0.98 Å, facing 1 O at 1.79 Å (O–H···O 155 to 163°)", "H3 and H4": "1 O at 1.01 to 1.02 Å, facing 1 O at 1.53 to 1.58 Å (O–H···O 166 to 171°)", "P1 and P2": "4 O at 1.51 to 1.57 Å", "O1, O2, O5, O7 and O8": "1 H at 0.98 to 1.04 Å and 1 P at 1.55 to 1.57 Å", "O3 and O6": "1 P at 1.51 Å and 1 Co at 2.11 to 2.13 Å (P–O–Co 132 to 134°)", "O4": "1 H at 1.46 Å (bonded to another atom), 1 P at 1.52 Å and 1 Co at 2.07 Å (P–O–Co 129°)"}, "lowest_mixture_of_other_formulas": [{"formula": "(H3PO4)2·H2O", "space_group": "P2_1/c", "share_of_atoms": 0.613, "formation_energy_eV_per_atom": -1.584, "structure_is_from": "the Materials Project"}, {"formula": "CoH2P2O7", "space_group": "C2/c", "share_of_atoms": 0.387, "formation_energy_eV_per_atom": -1.952, "structure_is_by_analogy": true}], "energy_above_that_mixture_meV_per_atom": -1}, "notes_on_the_results": {"notes": ["Another state ties with parallel spins, which are shown by convention.", "The lowest orders that were compared lie within 1 meV per magnetic atom of each other, so in this method the crystal would order only below about 10 K, if at all, unless other pairs of spins couple more strongly.", "Through its 6 O, Co shares corners with 6 P. Through its 4 O, P1 shares a corner with 1 Co. Through its 4 O, P2 shares corners with 2 Co.", "The strongest bonds, judged by their lengths, form chains, and the shortest contact between those is H–O at 1.46 Å. Between atoms other than H it is O–O at 2.50 Å.", "The relaxed crystal is itself among the listed phases, one from the Materials Project, and the Materials Project or the COD lists a sample in its space group.", "The magnetic order is undecided, since the lowest states are too close to rank with confidence.", "Occupations of the d shells' natural orbitals, out of 1 for each spin, with U = 2.3 eV on Co: Co, majority 1.00 × 3, 0.99 × 2 and minority 1.00 × 2, 0.10, 0.09, 0.03.", "The electrons with a U may settle in several states, and this is the lowest that a search found in this cell.", "The band gap is indirect, from the zone-boundary point k = (0.5, 0.5, −0.5) to the zone-boundary point k = (0, 0.5, 0). Both edges of the gap belong to the minority spin. The least direct gap within one spin lies at the zone-boundary point k = (0.5, −0.5, 0). Here k is in the reciprocal axes of the conventional cell."]}, "run_times": {"relaxation_and_ground_state": ["The learned potential PET-OMat, first guess at the structure, which DFT may not use (31 atoms): 16 s on 4 vCPUs (AMD EPYC).", "r²SCAN+U+rVV10 single point, 19 runs: from 7 s (31 atoms, 36 k-points, light settings) to 21 s (62 atoms, 20 k-points, spin-polarised, light settings) on 16 vCPUs, summing to 4.3 min.", "r²SCAN+U+rVV10 search for the lowest filling of the orbitals, 2 runs (31 atoms, 12 k-points, spin-polarised, light settings): 15 s to 3.1 min each on 16 vCPUs (AMD EPYC).", "r²SCAN+U+rVV10 relaxation, 4 runs (spin-polarised): from 33 s (31 atoms, 144 k-points, 2 steps) to 57 s (62 atoms, 75 k-points, 2 steps) on 16 vCPUs, summing to 3.0 min.", "r²SCAN+U+rVV10 single point with band energies, 2 runs (31 atoms, 150 k-points, spin-polarised): 28 s (bands at 36 k-points) and 67 s (bands at 130 k-points) on 16 vCPUs (AMD EPYC).", "Together these used 3.3 vCPU-hours."]}}